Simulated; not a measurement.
{"formula": "Mn3Co4As", "space_group": "I4/mmm", "property": "Bader charges", "method": {"name": "r²SCAN, with Bader's analysis of the density", "program": "our DFT code", "known_error": "In our tests on over 100 crystals, our DFT code's and VASP's mean charges of an element differed by 0.01 e in the median, and by about 0.3 e at most, in perchlorates, where our DFT code's match a calculation with all the electrons."}, "notes": ["A Bader charge is not an oxidation state: in a salt it's usually smaller, and in an alloy it also counts how the atoms share the space.", "Our own script averages the atoms' charges, and gives any maximum of the density on a bond between two like atoms of a non-metal or metalloid to those atoms.", "Electrons between the atoms, as in an electride, count as an atom's unless the density has a maximum there.", "The remaining notes are on the crystal's structure and ground state.", "r²SCAN puts the magnetic metals Cr, Fe and Co too low in energy beside many of their compounds, so one that has been made can seem unstable, most of all where that element is among its competing phases.", "r²SCAN can give a metal moments that are too large, or that the real one lacks, and can choose the wrong order.", "r²SCAN's large moments on Mn made several metals' volumes over 5% too large in our tests."], "structure": {"cell": {"a": 4.03, "c": 11.442}, "sites": [["Mn", "2a", 0, 0, 0], ["Mn", "4e", 0, 0, 0.2509], ["Co", "8g", 0, 0.5, 0.1235], ["As", "2b", 0, 0, 0.5]], "relaxed_in": "r²SCAN", "starting_structure": "a guess, made by putting other elements into another crystal's structure, and relaxing or resizing it with learned potentials"}, "values": {"mean_charges_e": {"Mn": 0.54, "Co": -0.3, "As": -0.41}, "mean_basin_volumes_Å3": {"Mn": 10.4, "Co": 11.8, "As": 14.6}}, "ground_state": {"method": "r²SCAN", "program": "our DFT code", "energy_above_hull_meV_per_atom": 33, "magnetic_order": "ferromagnetic"}, "run_times": {"this_property": ["Our DFT code, r²SCAN single point with Bader charges (8 atoms, 864 k-points, spin-polarised): 67 s on 4 vCPUs (AMD EPYC)."]}}